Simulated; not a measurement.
{"formula": "Zn2Ti3O8", "space_group": "C2/m", "property": "infrared spectrum", "method": {"name": "r²SCAN, from the harmonic vibrations at Γ and the Born charges", "program": "dft", "known_error": "In our tests of r²SCAN on 200 measured infrared and Raman lines of 41 crystals, half of the frequencies were within 1.6% and nine in ten within 7%, soft ones worst, but no intensity was compared with a measurement."}, "notes": ["By symmetry, the optical modes are 10Ag + 8Bg, seen in Raman spectra alone; and 7Au + 11Bu, seen in infrared spectra alone.", "Only a few kinds of bond are examined in naming a mode's motion, so it may also stretch others.", "The lines are at their harmonic, transverse frequencies. Stability away from Γ wasn't calculated. Intensities are areas, averaged over directions and for a mole of the formula as it's written. A relative one has the largest as 100, and is null where symmetry forbids the line. Brackets give the direction of the field that is absorbed. Only the main shares of the kinetic energy are given.", "The remaining notes are on the crystal's structure and ground state.", "The gap in r²SCAN is typically 20 to 30% too narrow, by our tests."], "caution": "Some of these results are doubtful; see the notes after them.", "structure": {"cell": {"a": 10.193, "b": 5.997, "c": 5.074, "beta": 111.5}, "sites": [["Zn", "4i", 0.3157, 0, 0.846], ["Ti", "2a", 0, 0, 0], ["Ti", "4h", 0, 0.2661, 0.5], ["O", "4i", 0.1112, 0, 0.7495], ["O", "4i", 0.3898, 0, 0.2744], ["O", "8j", 0.1062, 0.2319, 0.2573]], "relaxed_in": "r²SCAN", "starting_structure": "a calculated one from the Alexandria database"}, "values": {"infrared_active_lines": 18, "strongest_line_cm-1": 204, "its_intensity_km_per_mol": 4789, "total_intensity_km_per_mol": 17163, "highest_polar_longitudinal_frequency_cm-1": 751, "lines": [{"frequency_cm-1": 69, "symmetry": "Bu (⊥ b)", "relative_intensity": 24, "raman_active": false, "kinetic_energy": "Ti 90%"}, {"frequency_cm-1": 80, "symmetry": "Bg", "relative_intensity": null, "raman_active": true, "kinetic_energy": "Ti 71%, Zn 25%"}, {"frequency_cm-1": 135, "symmetry": "Ag", "relative_intensity": null, "raman_active": true, "kinetic_energy": "Zn 93%"}, {"frequency_cm-1": 152, "symmetry": "Bg", "relative_intensity": null, "raman_active": true, "kinetic_energy": "Zn 53%, Ti 29%, O 19%"}, {"frequency_cm-1": 155, "symmetry": "Au (∥ b)", "relative_intensity": 5, "raman_active": false, "kinetic_energy": "Ti 62%, Zn 33%"}, {"frequency_cm-1": 165, "symmetry": "Bu (⊥ b)", "relative_intensity": 9, "raman_active": false, "kinetic_energy": "Zn 55%, O 32%"}, {"frequency_cm-1": 191, "symmetry": "Ag", "relative_intensity": null, "raman_active": true, "kinetic_energy": "Zn 90%"}, {"frequency_cm-1": 204, "symmetry": "Bu (⊥ b)", "relative_intensity": 100, "raman_active": false, "kinetic_energy": "O 67%, Ti 24%", "motion": "stretches Ti–O"}, {"frequency_cm-1": 211, "symmetry": "Bg", "relative_intensity": null, "raman_active": true, "kinetic_energy": "O 65%, Ti 35%"}, {"frequency_cm-1": 215, "symmetry": "Bu (⊥ b)", "relative_intensity": 2, "raman_active": false, "kinetic_energy": "Zn 43%, Ti 31%, O 26%"}, {"frequency_cm-1": 258, "symmetry": "Au (∥ b)", "relative_intensity": 82, "raman_active": false, "kinetic_energy": "O 64%, Zn 22%", "motion": "stretches Ti–O"}, {"frequency_cm-1": 290, "symmetry": "Ag", "relative_intensity": null, "raman_active": true, "kinetic_energy": "O 87%"}, {"frequency_cm-1": 294, "symmetry": "Au (∥ b)", "relative_intensity": 30, "raman_active": false, "kinetic_energy": "O 52%, Ti 46%"}, {"frequency_cm-1": 339, "symmetry": "Bg", "relative_intensity": null, "raman_active": true, "kinetic_energy": "O 45%, Ti 38%, Zn 17%"}, {"frequency_cm-1": 348, "symmetry": "Bu (⊥ b)", "relative_intensity": 7, "raman_active": false, "kinetic_energy": "O 80%, Ti 16%", "motion": "stretches Ti–O"}, {"frequency_cm-1": 361, "symmetry": "Au (∥ b)", "relative_intensity": 9, "raman_active": false, "kinetic_energy": "O 63%, Ti 28%"}, {"frequency_cm-1": 370, "symmetry": "Bu (⊥ b)", "relative_intensity": 0, "raman_active": false, "kinetic_energy": "O 61%, Ti 26%"}, {"frequency_cm-1": 381, "symmetry": "Bg", "relative_intensity": null, "raman_active": true, "kinetic_energy": "O 84%, Ti 15%", "motion": "stretches Ti–O"}, {"frequency_cm-1": 411, "symmetry": "Bg", "relative_intensity": null, "raman_active": true, "kinetic_energy": "O 96%", "motion": "stretches Ti–O"}, {"frequency_cm-1": 417, "symmetry": "Ag", "relative_intensity": null, "raman_active": true, "kinetic_energy": "O 99%"}, {"frequency_cm-1": 435, "symmetry": "Ag", "relative_intensity": null, "raman_active": true, "kinetic_energy": "O 68%, Ti 31%", "motion": "stretches Ti–O"}, {"frequency_cm-1": 443, "symmetry": "Bu (⊥ b)", "relative_intensity": 4, "raman_active": false, "kinetic_energy": "O 51%, Ti 47%"}, {"frequency_cm-1": 445, "symmetry": "Au (∥ b)", "relative_intensity": 12, "raman_active": false, "kinetic_energy": "O 99%", "motion": "stretches Ti–O"}, {"frequency_cm-1": 453, "symmetry": "Bg", "relative_intensity": null, "raman_active": true, "kinetic_energy": "O 93%", "motion": "stretches Ti–O"}, {"frequency_cm-1": 467, "symmetry": "Bu (⊥ b)", "relative_intensity": 5, "raman_active": false, "kinetic_energy": "O 92%"}, {"frequency_cm-1": 477, "symmetry": "Ag", "relative_intensity": null, "raman_active": true, "kinetic_energy": "O 54%, Ti 43%"}, {"frequency_cm-1": 534, "symmetry": "Ag", "relative_intensity": null, "raman_active": true, "kinetic_energy": "O 96%", "motion": "stretches Zn–O and Ti–O"}, {"frequency_cm-1": 536, "symmetry": "Au (∥ b)", "relative_intensity": 5, "raman_active": false, "kinetic_energy": "O 88%", "motion": "stretches Ti–O and Zn–O"}, {"frequency_cm-1": 542, "symmetry": "Bu (⊥ b)", "relative_intensity": 41, "raman_active": false, "kinetic_energy": "O 63%, Ti 36%", "motion": "stretches Ti–O"}, {"frequency_cm-1": 584, "symmetry": "Ag", "relative_intensity": null, "raman_active": true, "kinetic_energy": "O 83%, Ti 17%", "motion": "stretches Ti–O"}, {"frequency_cm-1": 584, "symmetry": "Bg", "relative_intensity": null, "raman_active": true, "kinetic_energy": "O 94%", "motion": "stretches Ti–O and Zn–O"}, {"frequency_cm-1": 593, "symmetry": "Bu (⊥ b)", "relative_intensity": 16, "raman_active": false, "kinetic_energy": "O 69%, Ti 31%", "motion": "stretches Ti–O"}, {"frequency_cm-1": 650, "symmetry": "Au (∥ b)", "relative_intensity": 3, "raman_active": false, "kinetic_energy": "O 96%", "motion": "stretches Ti–O"}, {"frequency_cm-1": 668, "symmetry": "Bu (⊥ b)", "relative_intensity": 3, "raman_active": false, "kinetic_energy": "O 92%", "motion": "stretches Ti–O and Zn–O"}, {"frequency_cm-1": 684, "symmetry": "Ag", "relative_intensity": null, "raman_active": true, "kinetic_energy": "O 100%", "motion": "stretches Ti–O"}, {"frequency_cm-1": 716, "symmetry": "Ag", "relative_intensity": null, "raman_active": true, "kinetic_energy": "O 97%", "motion": "stretches Zn–O and Ti–O"}]}, "ground_state": {"method": "r²SCAN", "program": "dft", "energy_above_hull_meV_per_atom": 47, "magnetic_order": "none"}, "notes_on_the_results": {"notes": ["The second strongest line, at 258 cm⁻¹, is 82% as strong as the strongest, so a small error could make them change places.", "The Born charges, as means over directions and each element's atoms, are 2.43 for Zn, 5.24 for Ti and −2.57 for O. A line's dipole needn't follow from the mean Born charges, since their principal values run from 2.84 to 7.40 for Ti and from −3.99 to −1.10 for O.", "The remaining notes are on the crystal's structure and ground state.", "The crystal lies 47 meV per atom above another structure of this formula, one from the Materials Project in space group P4_332."]}, "run_times": {"this_property": ["r²SCAN DFPT Γ-point phonons, permittivity and Born charges with their ground state (13 atoms, 120 k-points, further k-points of its own for the field's response): 30 s on 16 vCPUs (AMD EPYC).", "r²SCAN DFPT Γ-point phonons with their ground state (13 atoms, 432 k-points): 78 s on 16 vCPUs (AMD EPYC).", "Together these used 29 vCPU-minutes."]}}